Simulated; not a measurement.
{"material": "amorphous Ta₆₇La₃₃ oxide", "family": "optical oxide films and glasses", "design": {"base": "Ta", "second": "La", "second_percent": 33, "third": null, "third_percent": 0, "fourth": null, "fourth_percent": 0}, "nominal_atomic_percent": {"La": 10.41, "O": 68.45, "Ta": 21.14}, "method": "One cell of this glass, which learned potentials quenched from the melt and DFT then relaxed. One cell's values scatter about the glass's. Springs kept the hot anions from pairing. So fast a quench leaves more disorder than a real glass has, and the composition may really crystallise or unmix. VASP then calculated the cells in r²SCAN+rVV10 at one k-point, without spin. A cell counts as relaxed if no force is over 0.15 eV/Å. A learned potential proposes how the ions follow a strain or a field, and directions in which it slides are pinned. That can leave one cell's modulus a fifth too high. The moduli are Voigt's averages, an upper bound. Neighbours are counted within 1.32 times the cation's usual distance to its three nearest anions, and their means are over the cations. The mean bond length averages each kind of bond's median. The formation energy is from the elements' crystals and molecules, whose runs had their own cutoff and k-meshes, with no correction. The electrons' responses are plain r²SCAN's. The spectrum is of independent electrons on a finer mesh, with the empty bands raised by HSE06's shift. Tauc's line is fitted where α is 30,000 to 200,000 per cm, and no gap is given where it ends well below the cells' lowest transitions. The index is at 633 nm, from ε∞ in a finite field, with that spectrum's dispersion.", "check_against_measurements": {"summary": "Against measurements on dense films and bulk glasses of oxides and oxynitrides, this method's mean error, and its root-mean-square error in a change, were: density 1% low and 5% (45 cases); Young's modulus 18% low and 21% (29 cases); index 1% high and 3% (34 cases); dielectric constant κ 3% low and 37% (76 cases); Tauc gap 13% low and 23% (31 cases, and 1 with no value). Over amorphous materials of all sorts, they were 1% high and 2% for 50 bond lengths, and 1% high and 13% for 53 coordination numbers. No formation energy or thermal conductivity was compared.", "properties": {"density": {"bar": "met", "least_change_taken_as_resolved": "12%"}, "Young's modulus": {"bar": "missed, with an error in a change of 21% (23% among films), against a bar of 11% and 64% for predicting no change", "least_change_taken_as_resolved": "26%"}, "refractive index": {"bar": "missed, with an error in a change of 4.1% among films, against a bar of 3.5% and 19% for predicting no change", "least_change_taken_as_resolved": "7%"}, "dielectric constant κ": {"bar": "missed, with an error in a change of 37% (45% among films), against a bar of 15% and 90% for predicting no change", "least_change_taken_as_resolved": "57%"}, "Tauc gap": {"bar": "missed, with an error in a change of 23%, against a bar of 9% and 39% for predicting no change", "least_change_taken_as_resolved": "26%"}, "mean bond length": {"bar": "missed, with an error in a change of 2.7% among films, against a bar of 2% and 22% for predicting no change", "least_change_taken_as_resolved": "4%"}, "mean coordination number": {"bar": "missed, with an error in a change of 13% (15% among films), against a bar of 10% and 69% for predicting no change", "least_change_taken_as_resolved": "17%"}}}, "known_limit": "In the comparison with measurements, five of nine films with much La or Zr had a calculated κ of 1.6 to 1.8 times the measured one, though two of LaLuO₃ had a third too little. So a rise in κ that comes from adding either may not be real.", "atoms_in_the_cell": {"La": 10, "O": 70, "Ta": 22}, "density_g_per_cm3": 7.254, "youngs_modulus_gpa": 78.612, "mean_coordination": 6.281, "mean_bond_length_angstrom": 2.169, "formation_energy_ev_per_atom": -3.267, "static_dielectric_constant": 18.19, "refractive_index": 2.06, "tauc_gap_ev": 4.834, "bulk_modulus_gpa": 67.494, "shear_modulus_gpa": 30.099, "electronic_dielectric_constant": 4.089, "hse06_gap_between_levels_at_gamma_ev": 4.694, "failures": [], "structure_from_the_learned_potential": {"cubic_cell_side_angstrom": 11.461, "positions_angstrom": {"La": [[3.083, 2.757, 5.733], [2.978, 9.443, 9.322], [6.447, 10.127, 2.276], [4.94, 1.247, 10.742], [5.596, 3.08, 2.83], [6.552, 0.927, 6.445], [0.024, 4.234, 6.863], [9.562, 8.302, 6.886], [0.208, 3.38, 0.342], [7.509, 5.036, 6.088]], "O": [[7.559, 2.798, 1.264], [0.581, 5.524, 8.797], [4.607, 9.213, 0.104], [7.349, 9.925, 7.125], [7.039, 6.318, 10.919], [6.574, 0.199, 0.489], [3.374, 6.9, 2.728], [10.431, 3.524, 9.321], [3.611, 5.3, 9.715], [8.392, 0.24, 2.337], [3.397, 4.619, 7.383], [4.07, 9.608, 2.6], [7.959, 8.759, 4.163], [3.538, 6.413, 5.734], [5.318, 3.21, 6.308], [1.406, 2.472, 7.507], [0.203, 9.175, 6.591], [5.096, 0.667, 2.922], [2.594, 9.97, 4.896], [10.253, 2.288, 3.727], [7.374, 7.332, 6.406], [3.011, 0.175, 10.133], [8.429, 6.324, 2.408], [7.908, 2.384, 10.416], [7.317, 2.363, 4.413], [8.249, 4.658, 9.385], [1.167, 2.547, 2.151], [10.777, 8.828, 3.808], [9.277, 3.443, 6.823], [8.651, 0.165, 5.3], [0.365, 0.517, 5.431], [8.603, 0.936, 8.161], [10.116, 1.674, 0.656], [5.769, 10.349, 4.801], [2.429, 7.198, 8.469], [1.811, 2.723, 10.316], [9.54, 7.279, 10.392], [2.57, 1.069, 3.903], [5.465, 7.716, 4.305], [9.904, 8.193, 1.617], [4.299, 0.7, 5.752], [5.626, 3.842, 10.183], [9.113, 5.031, 0.234], [4.73, 8.306, 6.904], [0.172, 0.659, 9.468], [9.815, 6.139, 7.836], [3.924, 2.213, 8.585], [6.138, 0.201, 8.875], [2.408, 5.095, 0.359], [5.722, 5.565, 7.793], [4.122, 3.032, 0.791], [0.122, 11.352, 2.843], [6.015, 4.732, 1.078], [10.903, 10.26, 0.405], [3.734, 4.256, 3.798], [6.896, 2.98, 8.01], [6.973, 9.135, 9.854], [6.1, 5.185, 4.23], [4.583, 6.766, 0.526], [2.294, 7.782, 11.113], [0.095, 5.736, 11.086], [8.804, 11.264, 10.537], [7.243, 8.351, 0.886], [4.831, 7.597, 9.291], [2.165, 11.142, 7.671], [1.584, 8.951, 1.856], [9.606, 6.484, 5.009], [9.581, 9.815, 8.683], [0.675, 9.374, 9.562], [0.966, 3.218, 4.873]], "Ta": [[4.004, 6.539, 7.654], [11.37, 9.665, 2.157], [4.373, 6.02, 4.131], [1.94, 1.46, 9.025], [6.178, 8.647, 5.746], [5.854, 7.86, 10.801], [8.729, 1.272, 3.905], [3.972, 11.201, 4.158], [4.288, 4.747, 0.055], [7.416, 4.185, 11.248], [5.017, 3.744, 8.133], [3.362, 8.259, 1.427], [10.102, 5.576, 9.613], [1.284, 10.557, 6.116], [0.689, 1.733, 3.698], [9.265, 7.603, 3.583], [1.819, 6.145, 10.236], [8.637, 7.055, 0.624], [8.386, 1.12, 0.467], [7.678, 10.597, 8.923], [10.815, 10.525, 9.991], [8.748, 2.775, 8.542]]}}, "structure_relaxed_by_dft": {"cubic_cell_side_angstrom": 11.411, "positions_angstrom": {"La": [[3.062, 2.708, 5.74], [2.995, 9.431, 9.283], [6.443, 10.074, 2.284], [4.895, 1.235, 10.736], [5.567, 3.082, 2.859], [6.524, 0.914, 6.408], [0.01, 4.298, 6.746], [9.497, 8.253, 6.863], [0.192, 3.405, 0.372], [7.461, 4.955, 6.069]], "O": [[7.531, 2.79, 1.276], [0.563, 5.503, 8.745], [4.602, 9.199, 0.106], [7.309, 9.872, 7.079], [7.013, 6.259, 10.896], [6.552, 0.174, 0.473], [3.308, 6.888, 2.716], [10.374, 3.497, 9.327], [3.578, 5.26, 9.67], [8.365, 0.23, 2.328], [3.374, 4.612, 7.326], [4.074, 9.59, 2.61], [7.988, 8.664, 4.207], [3.477, 6.439, 5.7], [5.3, 3.204, 6.268], [1.36, 2.51, 7.468], [0.183, 9.121, 6.553], [5.098, 0.688, 2.894], [2.588, 9.913, 4.88], [10.216, 2.351, 3.692], [7.327, 7.255, 6.363], [2.971, 0.196, 10.108], [8.478, 6.228, 2.396], [7.859, 2.359, 10.371], [7.294, 2.349, 4.416], [8.204, 4.632, 9.327], [1.206, 2.475, 2.088], [10.822, 8.69, 3.804], [9.266, 3.404, 6.78], [8.67, 0.163, 5.287], [0.403, 0.559, 5.41], [8.547, 0.907, 8.119], [10.086, 1.664, 0.64], [5.79, 10.318, 4.756], [2.398, 7.183, 8.436], [1.768, 2.753, 10.269], [9.486, 7.256, 10.333], [2.562, 1.047, 3.855], [5.431, 7.7, 4.262], [9.846, 8.188, 1.623], [4.284, 0.67, 5.732], [5.597, 3.811, 10.143], [9.1, 4.987, 0.21], [4.718, 8.289, 6.876], [0.145, 0.663, 9.395], [9.752, 6.097, 7.774], [3.87, 2.213, 8.529], [6.063, 0.176, 8.841], [2.372, 5.103, 0.37], [5.688, 5.556, 7.772], [4.086, 3.003, 0.796], [0.013, 11.321, 2.886], [5.967, 4.705, 1.096], [10.863, 10.221, 0.404], [3.696, 4.244, 3.811], [6.876, 2.976, 7.958], [6.958, 9.068, 9.809], [6.066, 5.176, 4.209], [4.555, 6.74, 0.538], [2.3, 7.775, 11.072], [0.076, 5.759, 11.038], [8.771, 11.192, 10.492], [7.204, 8.289, 0.902], [4.803, 7.553, 9.258], [2.156, 11.114, 7.636], [1.602, 8.996, 1.843], [9.635, 6.357, 5.005], [9.529, 9.759, 8.631], [0.692, 9.314, 9.505], [0.987, 3.248, 4.808]], "Ta": [[3.977, 6.529, 7.61], [11.306, 9.632, 2.161], [4.33, 6.02, 4.109], [1.905, 1.482, 8.977], [6.178, 8.618, 5.716], [5.832, 7.825, 10.77], [8.725, 1.276, 3.893], [3.954, 11.143, 4.11], [4.248, 4.722, 0.066], [7.373, 4.16, 11.209], [4.993, 3.733, 8.11], [3.338, 8.247, 1.414], [10.053, 5.541, 9.563], [1.274, 10.504, 6.087], [0.681, 1.738, 3.665], [9.289, 7.505, 3.593], [1.802, 6.144, 10.181], [8.616, 7.011, 0.625], [8.351, 1.108, 0.475], [7.641, 10.561, 8.894], [10.771, 10.465, 9.936], [8.726, 2.751, 8.508]]}}, "run_times": ["melt and quench on the learned potential PET-MAD-S 1.6 (with VASP's single points, to correct its pressure), 6 runs (101 to 102 atoms): 5,634 to 8,722 s each on 4 vCPUs (AMD EPYC, Intel Xeon).", "r²SCAN+rVV10 relaxation in VASP, 6 runs (101 to 102 atoms): 868 to 3,429 s each on 16 vCPUs (AMD EPYC, Intel Xeon).", "r²SCAN response to a field in VASP, 4 runs (101 to 102 atoms): 1,602 to 4,340 s each on 16 vCPUs (AMD EPYC, Intel Xeon).", "r²SCAN+rVV10 force constants in VASP, 4 runs (101 to 102 atoms): 733 to 1,393 s each on 16 vCPUs (AMD EPYC, Intel Xeon).", "r²SCAN+rVV10 elastic constants in VASP, 6 runs (101 to 102 atoms): 1,187 to 3,000 s each on 16 vCPUs (AMD EPYC, Intel Xeon).", "HSE06 levels in VASP, 4 runs (101 to 102 atoms): 436 to 730 s each on 16 vCPUs (AMD EPYC).", "r²SCAN optical spectrum in VASP, 4 runs (101 to 102 atoms): 725 to 1,648 s each on 16 vCPUs (AMD EPYC)."]}